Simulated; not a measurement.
{"formula": "Mg2NbN3", "space_group": "Cmc2_1", "property": "relaxed structure and formation energy", "method": {"name": "r²SCAN", "program": "dft", "known_error": "On compounds other than oxides and halides in our tests, it missed measured formation enthalpies by 0.06 eV per atom and volumes by 1.6% on average. Its competing phases and elements may have used any of our builds. Put on one zero, their energies agreed within 0.13 meV per atom in nine of ten, but about one magnetic run in fifty ended in another state."}, "notes": ["A learned potential took the relaxation's first steps, and DFT finished it. No distortion of lower symmetry was looked for, except any that an order of spins or orbitals brings, so the crystal may be unstable against one.", "The hull is built from a list of measured and predicted phases of these elements, in the same method. Most of those were relaxed by a learned potential and then loosely by DFT, which in a few left the potential's cell as it was.", "In our tests the cohesive energies of 22 transition metals missed by 0.4 eV per atom on average, and a compound carries its elements' errors in proportion.", "A label such as N1 counts that element's sites, in the structure's order.", "The formation energy is relative to hcp Mg, bcc Nb and N₂ molecules.", "The relaxed crystal is itself among the listed phases, one from the Materials Project.", "The gap in r²SCAN is typically 20 to 30% too narrow, by our tests."], "values": {"formation_energy_eV_per_atom": -1.198, "energy_above_hull_meV_per_atom": 44, "cohesive_energy_eV_per_atom": 5.23, "band_gap_eV": 3.06, "gap_is_direct": false, "least_direct_gap_eV": 3.19, "density_g_per_cm3": 3.86, "volume_Å3_per_atom": 13.15, "magnetic_order": "none", "dimensions_of_bonding": 3, "is_polar": true, "nearest_neighbours_Å": {"Nb–N": 1.9, "Mg–N": 2.08}, "neighbours": {"Mg": "4 N at 2.08 to 2.14 Å [MgN₄ tetrahedron, angles 103 to 117°]", "Nb": "4 N (2 at 1.90, 1 at 1.99 and 1 at 2.01 Å), 10 Mg at 3.28 to 3.48 Å and 2 Nb at 3.30 Å [NbN₄ tetrahedron, angles 105 to 112°]", "N1": "2 Nb at 1.99 and 2.01 Å and 2 Mg at 2.14 Å", "N2": "1 Nb at 1.90 Å and 3 Mg (1 at 2.08, 1 at 2.09 and 1 at 2.11 Å)"}, "shortest_distances_of_other_pairs_Å": {"Mg–Mg": 3.25}, "lowest_mixture_of_other_formulas": [{"formula": "MgNb2N3", "space_group": "P6_3/mcm", "share_of_atoms": 0.5, "formation_energy_eV_per_atom": -1.381, "structure_is_from": "our own calculations"}, {"formula": "Mg3N2", "space_group": "Ia-3", "share_of_atoms": 0.417, "formation_energy_eV_per_atom": -0.922, "structure_is_from": "the Materials Project"}, {"formula": "N2", "space_group": "Pa-3", "share_of_atoms": 0.083, "formation_energy_eV_per_atom": -0.016, "structure_is_from": "the Materials Project"}], "energy_above_that_mixture_meV_per_atom": -121}, "structure": {"cell": {"a": 10.131, "b": 5.967, "c": 5.22}, "sites": [["Mg", "8b", 0.1691, 0.1619, 0], ["Nb", "4a", 0, 0.331, 0.5001], ["N", "4a", 0, 0.3486, 0.8813], ["N", "8b", 0.1558, 0.1753, 0.403]], "relaxed_in": "r²SCAN", "before_relaxation": {"source": "a calculated one from the Materials Project", "space_group": "Cmc2_1", "cell": {"a": 10.198, "b": 6.007, "c": 5.305}, "sites": [["Mg", "8b", 0.1691, 0.1616, 0], ["Nb", "4a", 0, 0.332, 0.4989], ["N", "4a", 0, 0.3468, 0.8784], ["N", "8b", 0.1563, 0.1752, 0.3996]]}}, "notes_on_the_results": {"notes": ["Through its 4 N, Mg shares corners with 7 Mg (Mg–N–Mg 102 to 110°) and 5 Nb. Through its 4 N, Nb shares corners with 10 Mg and 2 Nb (Nb–N–Nb 111°).", "The crystal lies 44 meV per atom above another structure of this formula, one from the Materials Project in space group C2/c. That structure has a formation energy of −1.241 eV per atom and 12.3 Å³ per atom, and is listed with 12 atoms in its primitive cell. On its own mesh of k-points, that structure's gap is 1.7 eV in r²SCAN.", "No moments survive from a start with parallel spins.", "The band gap is indirect, from a point near k = (0.2, 0.02, 0.49) to the zone-boundary point k = (1, 0, 0). The least direct gap lies at the zone-boundary point k = (1, 0, 0). Here k is in the reciprocal axes of the conventional cell."]}, "run_times": {"relaxation_and_ground_state": ["The learned potential PET-MAD, first guess at the structure, which DFT may not use (12 atoms): 17 s on 4 vCPUs (AMD EPYC).", "r²SCAN single point, 2 runs (12 atoms): 12 s (72 k-points, spin-polarised) and 16 s (240 k-points) on 4 vCPUs (AMD EPYC).", "r²SCAN relaxation (12 atoms, 72 k-points, 6 steps): 16 s on 4 vCPUs (AMD EPYC).", "r²SCAN single point with band energies, 4 runs (12 atoms, 72 k-points): from 10 s (bands at 19 k-points) to 13 s (bands at 27 k-points) on 4 vCPUs (AMD EPYC), summing to 47 s.", "Together these used 7.2 vCPU-minutes."]}}